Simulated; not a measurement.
{"formula": "Ba2ZnBiP", "space_group": "P2_1/m", "property": "Seebeck coefficient against doping and temperature", "of": {"carriers": "electrons"}, "method": {"name": "Boltzmann equation at a constant relaxation time, on r²SCAN's bands with spin–orbit coupling and without rVV10", "program": "The DFT code and BoltzTraP2 26.3.1", "known_error": "In our tests on 18 doped crystals with gaps under 1 eV in r²SCAN, it missed 76 measured coefficients by 24 μV/K in the median, and nine in ten by under 100. Our checks add no k-points between the lines that a note describes, so a value can occasionally be off by several times what they show, above all where many bands cross near an edge, as in a supercell."}, "notes": ["The undoped values hang on the gap, and the coefficient above all on the assumption that electrons and holes have the same relaxation time. At 300 K they hold only for a perfect crystal, since a real one's defects can outnumber so few carriers.", "Each mass is that of one parabolic band with as many electrons and the same conductivity or Seebeck coefficient. Those are of the electrons alone, and count the undoped crystal's own among them.", "The values without an axis are for grains of all orientations side by side. In so low a symmetry the axes are the conductivity's principal ones, which are found anew at each doping and temperature.", "While one sign of carrier conducts, the coefficient depends on how the relaxation time changes with energy, and not on its length. The second set of values has scattering in proportion to the density of states, which in doped crystals missed measurements by more, nearly always falling short, and sometimes had the wrong sign.", "The highest power factor is sought among the dopings of 10¹⁷ to 10²¹ per cm³ that give the coefficient the carriers' own sign, and leave the Fermi level within 0.5 eV of the gap.", "Doping only moves the Fermi level in the static crystal's bands, which is crude at 10²¹ per cm³. Phonon drag and polarons are left out, and whether the crystal can be so doped or so heated isn't calculated.", "The remaining notes are on the crystal's structure and ground state.", "Without spin–orbit coupling, the gap in r²SCAN+rVV10 of a compound of Pb, Bi or Po can be far wider than the real one, as it is in PbTe and Bi₂Te₃.", "With spin–orbit coupling a gap in r²SCAN+rVV10 is usually too narrow, so it needn't be nearer the real one than the gap without."], "caution": "Some of these results are doubtful; see the notes after them.", "values": {"net_doping_per_cm3": [1e+18, 1e+19, 1e+20, 1e+21], "seebeck_coefficient_microvolt_per_K": {"300 K": [-579, -382, -195, -54], "600 K": [-46, -442, -274, -100], "900 K": [96, -92, -305, -133]}, "seebeck_coefficient_with_scattering_by_density_of_states_microvolt_per_K": {"300 K": [-517, -322, -142, -27], "600 K": [362, -167, -220, -66], "900 K": [247, 244, -156, -100]}, "seebeck_coefficient_by_axis_microvolt_per_K": {"best conducting": {"300 K": [-570, -373, -187, -67], "600 K": [113, -440, -295, -120], "900 K": [176, 11, -320, -155]}, "second": {"300 K": [-596, -399, -211, -42], "600 K": [-389, -447, -258, -75], "900 K": [-103, -320, -291, -101]}, "third": {"300 K": [-565, -368, -181, -42], "600 K": [-188, -432, -255, -81], "900 K": [-127, -187, -288, -112]}}, "conductivity_over_relaxation_time_1e18_per_ohm_m_s": {"300 K": [0.041, 0.41, 4.1, 33], "600 K": [0.12, 0.38, 3.6, 31], "900 K": [0.88, 0.82, 3.3, 28]}, "conductivity_over_relaxation_time_by_axis_1e18_per_ohm_m_s": {"best conducting": {"300 K": [0.052, 0.52, 5.0, 49], "600 K": [0.22, 0.51, 4.9, 48], "900 K": [1.9, 1.6, 4.9, 47]}, "second": {"300 K": [0.047, 0.47, 4.9, 36], "600 K": [0.081, 0.43, 4.1, 30], "900 K": [0.45, 0.56, 3.3, 25]}, "third": {"300 K": [0.025, 0.25, 2.3, 15], "600 K": [0.05, 0.2, 1.9, 13], "900 K": [0.29, 0.33, 1.5, 12]}}, "undoped_seebeck_coefficient_microvolt_per_K": {"300 K": 370, "600 K": 179, "900 K": 114}, "undoped_seebeck_coefficient_with_scattering_by_density_of_states_microvolt_per_K": {"300 K": 710, "600 K": 361, "900 K": 245}, "undoped_seebeck_coefficient_by_axis_microvolt_per_K": {"best conducting": {"300 K": 569, "600 K": 287, "900 K": 190}, "second": {"300 K": -176, "600 K": -97, "900 K": -67}, "third": {"300 K": 51, "600 K": -77, "900 K": -126}}, "undoped_conductivity_over_relaxation_time_1e18_per_ohm_m_s": {"300 K": 0.00078, "600 K": 0.13, "900 K": 0.91}, "undoped_conductivity_over_relaxation_time_by_axis_1e18_per_ohm_m_s": {"best conducting": {"300 K": 0.0016, "600 K": 0.29, "900 K": 2.0}, "second": {"300 K": 0.00041, "600 K": 0.068, "900 K": 0.45}, "third": {"300 K": 0.00031, "600 K": 0.047, "900 K": 0.29}}, "undoped_carriers_of_each_sign_per_cm3": {"300 K": 4500000000000000.0, "600 K": 9.1e+17, "900 K": 7.5e+18}, "fermi_level_above_the_conduction_band_bottom_eV": {"300 K": [-0.11, -0.05, 0.02, 0.17], "600 K": [-0.25, -0.15, -0.03, 0.15], "900 K": [-0.3, -0.26, -0.1, 0.13]}, "conductivity_mass_in_electron_masses": {"300 K": [0.68, 0.68, 0.69, 0.84], "600 K": [0.76, 0.77, 0.78, 0.92], "900 K": [0.87, 0.87, 0.88, 1.0]}, "seebeck_mass_in_electron_masses": {"300 K": [1.9, 1.9, 2.0, 1.8], "600 K": [1.9, 1.9, 1.9, 1.8], "900 K": [1.8, 1.8, 1.8, 1.7]}, "highest_power_factor_over_relaxation_time_1e10_W_per_m_K2_s": {"300 K": 17, "600 K": 37, "900 K": 52}, "doping_at_that_power_factor_per_cm3": {"300 K": 2e+20, "600 K": 4e+20, "900 K": 6e+20}, "seebeck_coefficient_at_that_power_factor_microvolt_per_K": {"300 K": -138, "600 K": -162, "900 K": -170}, "gap_of_these_bands_eV": 0.42}, "structure": {"cell": {"a": 7.794, "b": 4.65, "c": 9.96, "beta": 106.88}, "sites": [["Ba", "2e", 0.1984, 0.25, 0.3939], ["Ba", "2e", 0.2322, 0.25, 0.9691], ["Zn", "2e", 0.5236, 0.25, 0.7413], ["Bi", "2e", 0.6783, 0.25, 0.3029], ["P", "2e", 0.8261, 0.25, 0.8261]], "relaxed_in": "r²SCAN+rVV10", "starting_structure": "a calculated one from the Alexandria database"}, "ground_state": {"method": "r²SCAN+rVV10", "program": "dft", "energy_above_hull_meV_per_atom": 5, "magnetic_order": "none"}, "notes_on_the_results": {"notes": ["The undoped crystal's own electrons and holes change the coefficient by 10 μV/K or more up to 10¹⁹ per cm³ at 600 K and up to 10²⁰ at 900 K, and the second set's often at heavier doping and lower temperature too. Those values, of which some even have their sign reversed, hang on the gap, and on giving electrons and holes the same relaxation time. r²SCAN usually makes a gap too narrow. HSE06 gives these bands a gap of 0.64 eV.", "The bands have a gap of 0.42 eV, against a gap of 0.57 eV without spin–orbit coupling.", "Within 0.3 eV of their bottom, the conduction bands have minima at a point near k = (0.31, 0.48, −0.21) (2 valleys, shared by 2 bands) and at Γ (one valley, 0.04 eV higher). Here k is in the reciprocal axes of the conventional cell. Valleys with a barrier of under 15 meV between them count as one. Where two bands cross, the interpolation can make the crossing look like a valley.", "The sums count the calculated bands' states within 1.2 eV of the band edges, with BoltzTraP2's limit on the Fermi function's argument (fd._FD_XMAX) set to 60. For the second set, our script finds the mean squared velocity at each energy in bins of 0.005 meV, on up to eight randomly shifted k-meshes.", "BoltzTraP2 interpolated the bands from 969 k-points that symmetry leaves distinct, and misses further points near the edges by about 1 meV. The crystal's lattice planes lie up to 9.5 Å apart, so each k-point near a band edge was put on a line of 12 across the zone, at right angles to those planes. As a check, the sums were repeated with lines of half as many, and with a Fourier series that is smoother from one line to the next, each time with other random shifts. That changes the given tables of Seebeck coefficients and conductivities by 4% or less, with a coefficient's size taken as at least 86 μV/K and at most 500."]}, "run_times": {"this_property": ["r²SCAN single point, 2 runs (10 atoms): 10 s (32 k-points) and 20 s (120 k-points) on 4 vCPUs (AMD EPYC).", "r²SCAN single point with band energies (10 atoms, 72 k-points, bands at 119 k-points): 12 s on 16 vCPUs (AMD EPYC).", "r²SCAN single point with band energies, 2 runs (10 atoms, 72 k-points): 17 s (bands at 15 k-points) and 22 s (bands at 20 k-points) on 4 vCPUs (AMD EPYC).", "r²SCAN+SOC single point with band energies, 4 runs (10 atoms, 60 k-points): from 22 s (bands at 29 k-points) to 54 s (bands at 161 k-points) on 16 vCPUs, summing to 2.7 min.", "r²SCAN+SOC single point with band energies, 3 runs (10 atoms, 60 k-points, bands at 199 k-points): 2.9 to 3.7 min each on 16 vCPUs (Intel Xeon), summing to 10 min.", "BoltzTraP2, band interpolation and Boltzmann transport, 3 runs (10 atoms, 8 bands): from 15 s to 38 s (both of those: 969 irreducible k-points) on 4 vCPUs (AMD EPYC), summing to 80 s.", "BoltzTraP2, band interpolation and search for valleys (10 atoms, 8 bands, 378 irreducible k-points): 9 s on 4 vCPUs (AMD EPYC).", "Together these used 3.6 vCPU-hours."]}}